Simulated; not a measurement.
{"property": "core-level binding energies and their shifts (XPS)", "surface": "bare Mo(110)", "species": "InMe3 (trimethylindium), after a reaction on the surface. It is split into CH3In (bonded to the surface's Mo) and 2 × CH3 (bonded to the surface's Mo). Within the adsorbate 2 In–C bonds opened.", "structure_from": "r²SCAN+rVV10 in our DFT code relaxed it, after a search with a learned potential. That search was for the whole adsorbate and met this product on the way, so other products may lie lower, and the barrier to it wasn't calculated. In that functional it lies at -4.39 eV from the clean slab and the free adsorbate.", "series": ["Core levels of the products of the adsorption of the compounds MMe3 on bare Mo(110), changing the central atom M", "Core levels of the products of the adsorption of InMe3 on the close-packed faces of bare metals, changing the metal", "Core levels of the products of the adsorption of InMe3 on the metals, nitrides and oxides that meet in selective deposition, changing the surface"], "slab": "The slab was cut from the bulk crystal, with 4 atomic layers. The lowest 2 are held at the bulk's places. Here its cell has 64 Mo, In, 3 C and 9 H in all, on 1.12 nm², which makes 0.89 of the added species per nm².", "definition": "A binding energy is the energy that takes one electron out of that atom's core shell, with the other electrons relaxed and the nuclei held, as in the main line of an X-ray photoelectron spectrum (XPS). It counts from the Fermi level. For a shift from a gas, the clean face's work function is added. A shift is this line less the other, so that a positive one is a higher binding energy. Its initial-state part is the change in the depth of the shell's Kohn–Sham level without a hole, and its final-state part is the rest, which is negative where the hole is better screened. Satellites, multiplets and vibrations are left out.", "method": "Plane-wave PAW DFT in VASP 6.6.1, in r²SCAN, RPBE and PBEsol, all on that one structure, with a cutoff of 450 eV, real-space projectors, Gaussian smearing of 0.15 eV, a Γ-centred 3×3 mesh, and the Coulomb kernel cut off across the vacuum. The PAW files are Mo_sv, In_d, C and H. Each energy is the difference of two self-consistent total energies, with and without the hole (ΔSCF). The hole is spherical and has no spin, and the rest of the core is frozen. The runs have no spin. The electron goes to the Fermi level. Our own classical correction, for a charge and its mirror image with the calculated dipole, takes out the repulsion of the hole's periodic images. Charges are Bader's, from critic2, and count the hole's own. They're only a rough guide to a shift, since a hole makes its atom's basin swell, and the border between two atoms of one element moves easily. So a species' gain of Bader electrons overstates what the hole draws from the slab, most of all where its atom is bonded to the surface. A bond here is a distance within about 0.4 Å of the sum of two covalent radii.", "scale": "The calculation gives only differences, so each functional is made to match one measured line of each element, which no shift depends on: In 3d5/2 at 443.9 eV from the Fermi level in indium (as given by the X-Ray Data Booklet); C 1s at 290.84 eV in CH4 gas (as given by Wang and Chong, 2025); Mo 3d5/2 at 227.9 eV from the Fermi level in molybdenum (as given by the X-Ray Data Booklet).", "known_errors": "Our lab check was on faces of metals, clean and with atoms or small molecules. r²SCAN missed 19 measured shifts of the substrate's own top atoms by 0.07 eV on average, or 20% of their mean size (RPBE by 0.06 eV and PBEsol by 0.06 eV), and by 0.1 at most, and had the right sign in 15 of the 15 of 0.2 eV or more. It missed 34 binding energies by 0.20 eV on average, or 0.05% (RPBE by 0.26 eV and PBEsol by 0.27 eV), and by 0.7 at most. In a change of those from one species or surface to another it missed by 0.29 eV, or 23% of the changes' mean size. That met our own marks. It had no case like this one, with such a species on this sort of substrate, so these values' errors may be larger. The scale of In is set in a metallic crystal, and carries over to other materials less well. On such scales r²SCAN's binding energies of gases were off from measurements by -0.1 to +0.1 eV for Sn, -1.2 to -0.3 eV for Ti, -1.1 to -0.3 eV for Cr, +0.3 to +0.4 eV for Fe and +0.2 to +0.9 eV for Co (at most 0.3%), and no other element was tested. A distance between such a line and another element's has that error too, and shifts between like compounds should be surer. On the molecules by which we chose the PAW files, r²SCAN's shifts differed on average from those of all-electron PySCF, whose whole core relaxes, by 0.04 eV for In (2%; 3 molecules; 0.08 eV in the final-state part alone), 0.05 eV for C (1%; 10 molecules; 0.03 eV in the final-state part alone) and 0.17 eV for Mo (3%; 4 molecules; 0.04 eV in the final-state part alone). In tests on Al, Cu or Ru, a line moved by 0.02 eV on average and 0.07 at most with the holes twice as far apart, at the same coverage (6 holes, in PBEsol); by 0.01 eV on average and 0.02 at most with a finer k-mesh (6 holes, in PBEsol); by 0.04 eV on average and 0.14 at most with a cutoff of 600 eV and exact projectors (6 holes, in r²SCAN). At the top of a tall species the holes' distance moved one by 0.11 eV. No thicker slab of a metal was tested. No shift of a surface species from a free molecule was checked against measurements, and such a one also has the error of the face's vacuum level. The lines are for this coverage, and include the field of the species in the other cells. In three PBEsol tests outside metals, a quarter of the coverage moved a line by 0.14 to 0.37 eV, or 14 to 27% of the species' change to the vacuum level. A line also depends on its structure: bonds 0.02 Å shorter moved one molecule's Hf 4f by 0.22 eV.", "substrate": {"about": "Its own lines are of a hole in a supercell of 64 atoms of the bulk crystal, at the slab's calculated lattice. The scales' crystals have lattices of their own, so even a pure metal's line can differ a little from the one that sets its scale.", "binding_energy_eV": {"Mo 3d5/2": {"r²SCAN": 227.9, "RPBE": 227.9, "PBEsol": 227.9}}, "clean_face's_work_function_eV": {"r²SCAN": 4.63, "RPBE": 4.45, "PBEsol": 4.74}, "work_function_with_the_species_in_r²SCAN_eV": 4.01}, "lines": [{"line": "In 3d5/2", "atom": "In1", "which_is": "In in CH3In, bonded to C, and to 4 Mo of the surface", "atoms_like_it_with_itself": 1, "bond_lengths_ang": {"C": [2.16], "surface Mo": [2.79, 2.83, 3.14, 3.16]}, "height_over_the_clean_face's_outermost_heavy_atom_ang": 2.3, "binding_energy_eV": {"r²SCAN": 443.43, "RPBE": 443.5, "PBEsol": 443.52}, "shifts": [{"from": "free InMe3's In bonded to 3 C", "eV": {"r²SCAN": -2.43, "RPBE": -2.45, "PBEsol": -2.24}, "initial-state_part_in_r²SCAN_eV": 0.91, "final-state_part_in_r²SCAN_eV": -3.34}], "in_r²SCAN": {"bader_charge_without_and_with_the_hole_e": [0.32, 0.15], "species'_gain_of_bader_electrons_with_the_hole": 1.14, "correction_for_the_hole's_images_already_included_eV": 0.0}}, {"line": "C 1s", "atom": "C2", "which_is": "C in CH3, bonded to 3 H, and to 3 Mo of the surface", "atoms_like_it_with_itself": 2, "bond_lengths_ang": {"H": [1.11, 1.12, 1.12], "surface Mo": [2.29, 2.43, 2.44]}, "height_over_the_clean_face's_outermost_heavy_atom_ang": 1.8, "binding_energy_eV": {"r²SCAN": 284.2, "RPBE": 284.25, "PBEsol": 284.3}, "shifts": [{"from": "free InMe3's C bonded to 3 H and In", "eV": {"r²SCAN": -0.52, "RPBE": -0.64, "PBEsol": -0.44}, "initial-state_part_in_r²SCAN_eV": 2.2, "final-state_part_in_r²SCAN_eV": -2.72}], "in_r²SCAN": {"bader_charge_without_and_with_the_hole_e": [-0.63, -1.28], "species'_gain_of_bader_electrons_with_the_hole": 0.62, "correction_for_the_hole's_images_already_included_eV": 0.0}}, {"line": "C 1s", "atom": "C3", "which_is": "C in CH3In, bonded to 3 H and In", "atoms_like_it_with_itself": 1, "bond_lengths_ang": {"H": [1.09, 1.09, 1.09], "In": [2.16]}, "height_over_the_clean_face's_outermost_heavy_atom_ang": 4.4, "doubt": "The hole draws much of an electron from the slab, although it lies over 4 Å above the surface. That state may be weak in a spectrum, whose main line would then lie higher.", "binding_energy_eV": {"r²SCAN": 283.56, "RPBE": 283.64, "PBEsol": 283.66}, "shifts": [{"from": "free InMe3's C bonded to 3 H and In", "eV": {"r²SCAN": -1.16, "RPBE": -1.24, "PBEsol": -1.08}, "initial-state_part_in_r²SCAN_eV": 0.88, "final-state_part_in_r²SCAN_eV": -2.04}], "in_r²SCAN": {"bader_charge_without_and_with_the_hole_e": [-0.36, -1.2], "species'_gain_of_bader_electrons_with_the_hole": 0.88, "correction_for_the_hole's_images_already_included_eV": -0.12}}, {"line": "Mo 3d5/2", "atom": "Mo4", "which_is": "surface Mo bonded to 10 Mo, and to C of the species", "atoms_like_it_with_itself": 6, "bond_lengths_ang": {"Mo": "2.66 to 3.18", "species C": [2.43]}, "height_over_the_clean_face's_outermost_heavy_atom_ang": 0.0, "binding_energy_eV": {"r²SCAN": 227.76, "RPBE": 227.73, "PBEsol": 227.73}, "shifts": [{"from": "the substrate's own line", "eV": {"r²SCAN": -0.14, "RPBE": -0.17, "PBEsol": -0.16}, "initial-state_part_in_r²SCAN_eV": -0.01, "final-state_part_in_r²SCAN_eV": -0.13}], "in_r²SCAN": {"bader_charge_without_and_with_the_hole_e": [0.11, -0.32], "range_of_the_like_atoms'_initial-state_shifts_from_this_one_eV": [-0.07, 0.01], "correction_for_the_hole's_images_already_included_eV": 0.0}}, {"line": "Mo 3d5/2", "atom": "Mo5", "which_is": "surface Mo bonded to 10 Mo, and to In of the species", "atoms_like_it_with_itself": 4, "bond_lengths_ang": {"Mo": "2.62 to 3.21", "species In": [2.83]}, "height_over_the_clean_face's_outermost_heavy_atom_ang": 0.0, "binding_energy_eV": {"r²SCAN": 227.57, "RPBE": 227.56, "PBEsol": 227.57}, "shifts": [{"from": "the substrate's own line", "eV": {"r²SCAN": -0.32, "RPBE": -0.34, "PBEsol": -0.33}, "initial-state_part_in_r²SCAN_eV": -0.25, "final-state_part_in_r²SCAN_eV": -0.07}], "in_r²SCAN": {"bader_charge_without_and_with_the_hole_e": [-0.07, -0.53], "range_of_the_like_atoms'_initial-state_shifts_from_this_one_eV": [-0.02, 0.2], "correction_for_the_hole's_images_already_included_eV": 0.0}}], "agreement_of_the_functionals": {"shifts_whose_sign_they_agree_on": 5, "shifts_whose_sign_they_disagree_on": 0, "their_mean_span": "0.12 eV, or 13% of the shifts' mean size"}, "clean_face's_top_atoms'_binding_energies_in_r²SCAN_eV": ["Mo bonded to 10 Mo, 0.0 Å deep: 227.71", "Mo bonded to 14 Mo, 2.1 Å deep: 228.03"], "structure": {"about": "In Å, with z along the outward normal. The atoms with lines are numbered, and the rest of the species and the slab's nearest atoms follow.", "cell_ang": [[10.891, 0.0, 0.0], [-3.63, 10.268, 0.0], [0.0, 0.0, 22.0]], "atoms": ["In1 0.00 0.00 0.00", "C2 1.54 4.73 -0.54", "C3 0.08 0.11 2.15", "Mo4 6.36 1.26 -2.25", "Mo5 0.95 1.33 -2.31", "H 0.58 4.33 -0.12", "H 1.60 5.78 -0.14", "H 2.33 4.18 0.02", "C 4.84 0.43 -0.53", "H 4.05 0.99 0.02", "H 5.80 0.83 -0.13", "H 4.79 -0.61 -0.13", "H 1.11 0.24 2.48", "H -0.52 0.95 2.50", "H -0.31 -0.82 2.58", "Mo 1.79 6.44 -2.24", "Mo 4.57 -1.27 -2.24", "Mo 0.01 3.90 -2.24", "Mo 2.77 3.85 -2.26", "Mo 3.60 1.32 -2.25", "Mo 1.82 2.60 -4.43", "Mo 0.01 0.02 -4.43", "Mo 5.45 0.02 -4.41", "Mo -1.83 1.29 -2.24", "Mo 7.29 2.59 -4.42", "Mo 1.80 -1.26 -2.24", "Mo 7.32 -1.31 -2.28", "Mo 5.44 3.89 -2.29", "Mo -0.93 -1.29 -2.29", "Mo 2.75 0.02 -4.42", "Mo 8.17 0.02 -4.41", "Mo -0.92 2.59 -4.43", "Mo 4.56 2.58 -4.41", "Mo 8.19 3.86 -2.28", "Mo 2.67 -3.77 -2.30"]}, "run_times": ["the ground state of a slab in VASP, in PBEsol and then RPBE and then r²SCAN (77 atoms): 2,618 s on 16 vCPUs (AMD EPYC).", "a core hole of a slab in VASP, in PBEsol and then RPBE and then r²SCAN, 5 runs (77 atoms): 2,554 to 3,498 s each on 16 vCPUs (AMD EPYC, Intel Xeon)."]}